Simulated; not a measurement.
{"series": "Bi on Sn's site in different crystals", "what_changes": "the host, in order of its band gap", "about": "These values are gathered from the members' own records, and the series may have further members that aren't given here. A pair of members is compared in the methods that have both. The methods disagree on it if two put it in opposite orders, each by more than any stated margin, and it's otherwise too close to tell if one is within that margin. Signs are counted likewise. A percentage is null where the mean size is within the margin. Agreement between methods doesn't show that they're right.", "quantities": [{"quantity": "the donor level, at which it stops being positive, in eV below the conduction-band bottom", "methods_and_checks": ["Each member is one guest atom in a supercell at one k-point, corrected for the cell's size, and usually by a larger cell in r²SCAN, which in narrow gaps has four. With VASP its structures were searched for in PBEsol and relaxed in r²SCAN, with rVV10 where that is named. The hybrids HSE06 and DD-RSH-CAM, in our DFT code, start mainly from those and from each other's, and r²SCAN's levels are set against HSE06's band edges, so the three aren't independent. Spin–orbit coupling is left out. Where an element has several sites, members may be on different ones. A value that isn't settled is left out, and the members' own records have further doubts. On 104 measured levels r²SCAN was 14% of the gap off on average, which passed our mark. It missed on 3d metals on a site and in Ge. On 105 measured levels HSE06 was 13% of the gap off on average, which passed our mark. It missed on 3d metals on a site, on interstitials and in Ge. On 98 measured levels DD-RSH-CAM was 16% of the gap off on average, which passed our mark. It missed on 3d metals on a site, on interstitials, in Ge, on single acceptors, on interstitial hydrogen and on 3d metals. The tests of the method as it's run here weren't blind: the calculation, and our rules for which values count, were refined after results on those cases had been seen, though nothing was fitted to them. In earlier blind tests against measurement, all three passed our mark on hydrogen and missed it on single donors, and r²SCAN passed it on 3d metals and missed it on single acceptors. A level in the gap is never negative, so the tally of signs says nothing here."], "members": [{"member": "SnO (P4/nmm)", "note": "A hydrogen-like model gives it in each method.", "r²SCAN+rVV10": 0.01, "HSE06": 0.01, "DD-RSH-CAM": 0.01}, {"member": "Zn2SnO4 (P4_122)", "note": "It is (+1/−1) in DD-RSH-CAM.", "r²SCAN": 0.99, "HSE06": 0.81, "DD-RSH-CAM": 1.06}], "agreement": {"margin": 0.05, "all methods": {"on_each_member's_sign": {"agree": 1, "disagree": 0, "too_close_to_tell": 1}, "on_each_pair's_order": {"agree": 1, "disagree": 0}}, "DD-RSH-CAM against HSE06": {"on_each_member's_sign": {"agree": 1, "disagree": 0, "too_close_to_tell": 1}, "on_each_pair's_order": {"agree": 1, "disagree": 0}, "mean_difference": 0.125, "mean_absolute_difference_as_percent_of_the_mean_size": 30.5, "mean_absolute_difference_in_changes_between_members_as_percent_of_their_mean_size": 31.2}}}, {"quantity": "formation energy from the elements at 0 K, with the Fermi level in mid-gap, in eV", "methods_and_checks": ["The guest comes from its element at 0 K, and any atom that it replaces returns to its own, so no compound limits their chemical potentials. The Fermi level is in the middle of HSE06's gap, and each method has its own lowest charge there. The elements have r²SCAN's structures and magnetic orders in each method, but for weak moments and moves worth under 0.05 eV, and any change that r²SCAN found in a larger supercell is added in each. Unless it's noted otherwise, the r²SCAN and rev-vdW-DF2 values are VASP's, shifted by our DFT code's difference from it on single points in r²SCAN. The HSE06 value comes from the same code and supercells as its levels, with no dispersion forces. The rev-vdW-DF2 value comes from single points in VASP on r²SCAN's structures and spins, at each charge within 0.5 eV of the lowest in r²SCAN. HSE06's and rev-vdW-DF2's formation energies haven't been checked against measurements."], "members": [{"member": "SnO (P4/nmm)", "r²SCAN+rVV10": 1.17, "HSE06": 1.21, "rev-vdW-DF2": 1.3}, {"member": "SnO2 (P4_2/mnm)", "r²SCAN": 2.34, "HSE06": 2.41, "rev-vdW-DF2": 2.2}, {"member": "Zn2SnO4 (P4_122)", "r²SCAN": 2.5, "HSE06": 2.61, "rev-vdW-DF2": 2.33}], "agreement": {"margin": 0.1, "all methods": {"on_each_member's_sign": {"agree": 3, "disagree": 0}, "on_each_pair's_order": {"agree": 3, "disagree": 0}}, "rev-vdW-DF2 against HSE06": {"on_each_member's_sign": {"agree": 3, "disagree": 0}, "on_each_pair's_order": {"agree": 3, "disagree": 0}, "mean_difference": -0.133, "mean_absolute_difference_as_percent_of_the_mean_size": 9.3, "mean_absolute_difference_in_changes_between_members_as_percent_of_their_mean_size": 26.4}, "r²SCAN against HSE06": {"on_each_member's_sign": {"agree": 2, "disagree": 0}, "on_each_pair's_order": {"agree": 1, "disagree": 0}, "mean_difference": -0.09, "mean_absolute_difference_as_percent_of_the_mean_size": 3.6, "mean_absolute_difference_in_changes_between_members_as_percent_of_their_mean_size": 20.0}}}]}